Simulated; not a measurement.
{"formula": "Sc3MnAl3Si2", "space_group": "P-62m", "property": "vacancy", "of": {"defect": "Al vacancy", "ends_as": "Mn on Al's site beside a vacancy of Mn", "charge": 0}, "method": {"name": "r²SCAN supercell, relaxed in a fixed cell", "program": "dft", "known_error": "In 25 pure metals the vacancy's energy was 0.3 eV from the measured one on average and up to 1.1 eV off; no alloy or metallic compound was checked, and of magnetic compounds only two oxides, whose O vacancies were 0.3 and 0.9 eV too high."}, "notes": ["It is in an antiferromagnetic supercell of 54 atoms that repeats every 10.4 Å.", "In the compound the chemical potential of Al is at most its element's, and wherever it is lower, the vacancy costs less by as much.", "The remaining notes are on the crystal's structure and ground state.", "r²SCAN can give a metal moments that are too large, or that the real one lacks, and can choose the wrong order."], "structure": {"cell": {"a": 6.634, "c": 4.022}, "sites": [["Sc", "3f", 0.4191, 0, 0], ["Mn", "1a", 0, 0, 0], ["Al", "3g", 0.758, 0, 0.5], ["Si", "2d", "1/3", "2/3", 0.5]], "relaxed_in": "r²SCAN", "starting_structure": "a calculated one from the Open Quantum Materials Database"}, "values": {"formation_energy_with_its_atom_put_in_its_element_eV": 1.6, "the_same_with_no_atom_moved_eV": 2.41, "element_as": "fcc Al (space group Fm-3m)", "change_of_net_moment_muB": 1.0}, "ground_state": {"method": "r²SCAN", "program": "dft", "energy_above_hull_meV_per_atom": 0, "magnetic_order": "antiferromagnetic"}, "notes_on_the_results": {"notes": ["Relaxing moves the nearest atoms: 2 Si by 0.08 Å inwards; 2 Mn by 0.06 to 2.54 Å inwards; 2 Al by 0.05 Å inwards; 2 Sc by 0.02 Å outwards on average. One Mn atom moves into the empty site and leaves its own, so the defect is an antisite beside a vacancy of Mn. The distances that shorten by 0.4 Å or more, to under 3.6 Å, are 1 Mn–Mn from 4.02 to 2.52 Å, 1 Mn–Sc from 3.85 to 3.05 Å, 1 Mn–Sc from 5.57 to 3.06 Å, 2 Mn–Si from 4.33 to 2.51 Å and 2 Mn–Sc from 4.89 to 3.16 Å.", "A learned potential (PET-OMat) gave DFT its first guess, and found no other low minimum by pushing the atoms around this vacancy. The potential also relaxed nearby atoms of other elements into the empty site. Only its lowest result was a further starting structure for DFT, with one Mn moved in from 2.6 Å away. That led to the lowest form. A form with the site still empty could persist behind a barrier, which wasn't calculated. Such a search can miss a still lower form. Also relaxed: the same site from its first guess, 0.69 eV higher (its largest move is Mn's 0.13 Å)."]}, "run_times": {"this_property": ["The learned potential PET-OMat, relaxations of a supercell with a vacancy (53 atoms, 1 defect position): 25 s on 16 vCPUs (Intel Xeon).", "r²SCAN relaxation in a fixed cell (53 atoms, 3×3×3 k-mesh, spin-polarised, 5 steps): 1.8 min on 16 vCPUs (Intel Xeon).", "r²SCAN single point, 3 runs (spin-polarised): from 86 s (53 atoms, 3×3×3 k-mesh) to 6.3 min (53 atoms, 175 k-points) on 16 vCPUs, summing to 9.9 min.", "r²SCAN single point (18 atoms, 81 k-points, spin-polarised): 25 s on 4 vCPUs (Intel Xeon).", "r²SCAN relaxation in a fixed cell, 3 runs (3×3×3 k-mesh, spin-polarised): from 96 s to 4.8 min (both of those: 53 atoms, 5 steps) on 16 vCPUs (Intel Xeon), summing to 11 min.", "r²SCAN single point, 2 runs (53 atoms, 3×3×3 k-mesh, spin-polarised): 3.9 to 4.1 min each on 4 vCPUs (Intel Xeon).", "r²SCAN single point (53 atoms, 175 k-points, spin-polarised): 12 min on 16 vCPUs (Intel Xeon).", "Together these used 9.9 vCPU-hours.", "Its runs, timed or not, include those on the perfect crystal, but not any shared ones behind its element's energy.", "Besides those, the learned potential PET-OMat, relaxations with an atom of another element moved into the empty site: 5 min on 16 vCPUs (AMD EPYC), for 64 vacancies at once."]}}